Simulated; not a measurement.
{"formula": "AcSF", "space_group": "P4/nmm", "property": "point defect", "of": {"defect": "F vacancy"}, "method": {"name": "HSE06 supercell at one k-point, with the atoms held where r²SCAN left them after a search in PBEsol, and corrected for its size", "program": "VASP 6.6.1, with our DFT code for the band gap and the permittivities, and pydefect 0.10.1 for the correction", "known_error": "Seven anion vacancies' levels were 0.5 eV from measured ones on average."}, "notes": ["Charges from +1 to −1 were calculated, in a supercell of 48 atoms whose images lie 11.0 Å apart. There, at one mean-value k-point, away from Γ, VASP relaxed five defect structures with PBEsol, and then, with r²SCAN, the best at each charge that the defect held. A relaxation stops, often at its first step in the second functional, once it is predicted to gain under 4 meV more in the first or 8 meV in the second, and that gain is counted. One that runs out of steps may have up to 50 meV left. The size correction (after Kumagai and Oba) uses a static permittivity of 15.4 to 15.9 by axis.", "The remaining notes are on the crystal's structure and ground state.", "The gap in r²SCAN is typically 20 to 30% too narrow, by our tests."], "caution": "Some of these results are doubtful; see the notes after them.", "structure": {"origin_choice": 2, "cell": {"a": 4.218, "c": 7.1}, "sites": [["Ac", "2c", 0.25, 0.25, 0.2299], ["S", "2c", 0.25, 0.25, 0.6566], ["F", "2a", 0.75, 0.25, 0]], "relaxed_in": "r²SCAN", "starting_structure": "a guess, made by putting other elements into another crystal's structure, and relaxing or resizing it with learned potentials"}, "values": {"host_band_gap_eV": 2.92, "stable_charges": [1, 0], "transition_levels": [{"charges": "+1/0", "above_valence_band_eV": 2.7, "below_conduction_band_eV": 0.21}]}, "ground_state": {"method": "r²SCAN", "program": "our DFT code", "energy_above_hull_meV_per_atom": 0, "magnetic_order": "none"}, "notes_on_the_results": {"notes": ["VASP then ran HSE06 on two of the defect's structures and on the perfect cell, with the atoms held. Those are the states that were stable in r²SCAN or might become so, and the hybrid hasn't tested any other charge. The valence-band top is the perfect cell's highest level, moved by r²SCAN's step from its k-point to the true top, and the gap of 2.9 eV is HSE06's by our DFT code. These values leave out spin–orbit coupling, which narrows the ground state's gap by 0.07 eV.", "As the Fermi level rises through the gap, the defect's charge goes from +1 to 0. (+1/0) lies 2.70 eV above the valence-band top and 0.21 eV below the conduction-band bottom. No negative state was found to be stable in the gap.", "Counting from the valence-band top, the study from r²SCAN's energies, in the same gap, has (+1/0) at 2.71 eV.", "At a charge of +1, its 4 nearest Ac (at first 2.67 Å away) move about 0.15 Å outwards, its 4 nearest F (at first 2.98 Å away) move by under 0.05 Å on average, and its 4 nearest S (at first 3.22 Å away) move about 0.15 Å inwards. At a charge of 0, with one unpaired electron and 79% of the atoms' spin on four Ac, its 4 nearest Ac (at first 2.67 Å away) move by under 0.05 Å on average, its 4 nearest F (at first 2.98 Å away) move about 0.05 Å outwards, and its 4 nearest S (at first 3.22 Å away) move about 0.05 Å inwards.", "HSE06 often makes so wide a gap too narrow, by a few tenths of an eV or, in the widest, by over 2 eV, so levels may lie further from one edge or both than is given, and one just inside the true gap may be missed."]}, "run_times": {"this_property": ["Our DFT code, r²SCAN single point (6 atoms, 64 k-points): 4 s on 4 vCPUs (Intel Xeon).", "Our DFT code, HSE06 single point with band energies (6 atoms, 64 k-points, bands at 1 k-point): 24 s on 16 vCPUs (AMD EPYC).", "Our DFT code, r²SCAN single point with band energies (6 atoms, 144 k-points, bands at 4 k-points): 7 s on 4 vCPUs (Intel Xeon).", "Our DFT code, r²SCAN DFPT Γ-point phonons, permittivity and Born charges with their ground state (6 atoms, 128 k-points, 128-point k-mesh for the field's response in a reduced basis, 864-point k-mesh for the sum of the electric susceptibility): 65 s on 16 vCPUs (Intel Xeon).", "pydefect, finite-size charge corrections, 6 runs: 1 to 3 s each on 4 vCPUs (AMD EPYC), summing to 12 s.", "Its runs, timed or not, include those on the perfect crystal, and the semilocal search for the defect's structures."]}}